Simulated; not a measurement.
{"material": "amorphous Si₅₆Mg₄₄ oxynitride with 21% N", "nominal_atomic_percent": {"Mg": 18.24, "N": 12.29, "O": 46.24, "Si": 23.22}, "how_its_cells_were_made": "The learned potential PET-MAD-S 1.6 cooled 6 melts of about 98 atoms (starting temperature 3700 to 4000 K) at 81 to 88 K/ps, with its pressure corrected to DFT's, to 45% of their starting temperature, and then to 300 K in a few ps. VASP, in r²SCAN+rVV10 without spin, then relaxed each glass's atoms and volume at 0 K. Springs kept the hot anions from pairing. So fast a quench leaves more disorder than a real glass has, and the composition may really crystallise or unmix.", "cells": 6, "density": {"method": "The volume that VASP's r²SCAN+rVV10 gave after the learned potential's quench.", "known_error": "It was 4% from the measured density (root mean square) in 45 oxide glasses and dense films.", "g_per_cm3": 2.83}, "thermal_conductivity": {"method": "Calculated by the harmonic theory of Allen and Feldman, in r²SCAN+rVV10 without spin, by our plane-wave PAW DFT code. That relaxed each cell's atoms again at its volume, to 0.003 eV/Å, and found its force constants by perturbation theory, at 500 eV and Γ. They were interpolated to 4×4×4 wavevectors, with the long-ranged forces of the Born charges. A mode's diffusivity sums its couplings to the others by the heat flux, and we gave that sum's delta function a Gaussian's standard deviation of 1.4 to 1.5 meV, which is four spacings of the lower half of the modes. The modes have Bose–Einstein statistics, and the structure is frozen at every temperature. Anharmonicity, the long free paths of sound waves, any electrons' heat and a film's interfaces are left out.", "known_error": "It usually reads low, and it failed its check on films. For about 55 bulk oxide glasses at room temperature, it gave a median 0.8 of the measured value, and 0.65 to 1.1 for eight in ten. About a quarter of those were measured as diffusivities, which we multiplied by our own heat capacities. For 19 oxide and nitride films the median was 0.8 too, but that range was 0.5 to 1.6, and it predicted the changes between one laboratory's films no better than assuming none. In–Zn and In–Ga–Zn oxides read 0.45 to 0.75, and no oxide of Hf or Zr could be checked. Other temperatures are nearly unchecked, and the cold values can be much lower still, as Si₃N₄'s was at 100 K.", "numerical_tests": "In tests on three to fourteen oxide cells each, other k-points, a higher cutoff or HSE06 moved the value at 300 K by under 2%. Twice the atoms moved Al₂O₃'s by 2%, and SiO₂'s by −1 ± 8%. VASP's force constants, with our own sum, agreed within 3% in two cells.", "at_300_k_w_per_m_k": 1.14, "its_standard_error_over_the_cells": 0.03, "by_cell_at_300_k_w_per_m_k": {"1": 1.18, "2": 1.14, "3": 1.05, "4": 1.15, "5": 1.1, "6": 1.23}, "thermal_diffusivity_at_300_k_mm2_per_s": 0.512, "by_temperature_w_per_m_k": {"100 K": 0.512, "150 K": 0.761, "200 K": 0.934, "250 K": 1.06, "300 K": 1.14, "400 K": 1.26, "500 K": 1.32, "600 K": 1.37}}, "minimum_thermal_conductivity": {"method": "Cahill and Pohl's formula, for comparison, with the speeds of sound from Voigt's averages of VASP's r²SCAN+rVV10 elastic constants. For those a learned potential proposed how the ions follow a strain.", "known_error": "For about 75 oxides and nitrides, the value at 300 K was a median 1.0 times the measured one, and 0.7 to 1.6 for eight in ten. Such cells' Young's moduli average about a fifth under the measured ones, so the speeds are probably a tenth low.", "longitudinal_and_transverse_speeds_km_per_s": [7.34, 4.09], "at_300_k_w_per_m_k": 1.3, "at_high_temperature_w_per_m_k": 1.7}, "thermodynamics": {"method": "Our harmonic sums over the same r²SCAN+rVV10 modes of our DFT code, at constant volume.", "known_error": "They weren't checked against measurements. They leave out anharmonicity, expansion, the glass transition and the configurational entropy.", "heat_capacity_j_per_g_k": {"100 K": 0.258, "150 K": 0.432, "200 K": 0.577, "250 K": 0.695, "300 K": 0.789, "400 K": 0.926, "500 K": 1.01, "600 K": 1.07}, "vibrational_entropy_at_300_k_j_per_k_and_mole_of_atoms": 14.1, "zero_point_energy_mev_per_atom": 94.2}, "vibrations": {"method": "Our sums over the same harmonic r²SCAN+rVV10 modes and Allen–Feldman diffusivities of our DFT code, with the cells pooled. A participation ratio is 1 where all atoms share a mode's energy equally.", "known_error": "They weren't checked against measurements. In four cells of various glasses, VASP's wavenumbers agreed within about 5 cm⁻¹ (root mean square). So small a cell describes the lowest band poorly, and overstates a localised mode's participation ratio.", "columns": ["per cent of the modes", "their mean diffusivity in mm²/s", "per cent of the conductivity at 300 K", "their mean participation ratio at Γ", "per cent of the infrared intensity at Γ, by the Born charges of every cell"], "by_wavenumber_per_cm": {"0 to 100": [3.4, 1.106, 11.4, 0.36, 0.5], "100 to 200": [12.4, 0.711, 25.9, 0.43, 2.1], "200 to 300": [14.8, 0.603, 24.4, 0.45, 4.4], "300 to 400": [14.5, 0.5, 17.8, 0.46, 6.9], "400 to 500": [12.6, 0.387, 10.4, 0.46, 10.3], "500 to 600": [10.2, 0.294, 5.4, 0.39, 9.4], "600 to 700": [5.6, 0.18, 1.5, 0.28, 5.1], "700 to 800": [4.9, 0.14, 0.8, 0.2, 6.8], "800 to 900": [5.3, 0.125, 0.6, 0.14, 14.0], "900 to 1000": [7.2, 0.185, 0.9, 0.18, 20.1], "1000 to 1100": [5.9, 0.221, 0.7, 0.15, 13.3], "1100 to 1200": [2.8, 0.202, 0.2, 0.08, 6.1], "1200 to 1300": [0.3, 0.116, 0.0, 0.03, 1.0]}}, "dielectric_response": {"method": "Perturbation theory in r²SCAN+rVV10 by our DFT code, on a shifted 2×2×2 mesh, with the ions' part from the harmonic modes at Γ. One soft mode can dominate that part in a cell, so these are medians over every cell.", "known_error": "These weren't themselves checked against measurements. In 356 oxide cells both constants were a median 2% above those of a method in VASP, whose static constant erred by about 25% against measured oxides. That one was 1.6 to 1.8 times too high for five of nine films with much La or Zr, and only 0.4 to 0.6 of the four highest measured constants, those of Nb₂O₅, SrTa₂O₆, LaLuO₃ and a bismuth borate.", "electronic_dielectric_constant": 2.83, "static_dielectric_constant": 8.03, "mean_born_charges_e": {"Mg": 2.06, "N": -2.11, "O": -1.8, "Si": 3.08}}, "run_times": ["r²SCAN+rVV10 relaxation, perturbation theory with a field and Allen–Feldman sums in our DFT code, 6 runs (96 to 99 atoms): 339 to 423 s each on 16 vCPUs (AMD EPYC)."]}